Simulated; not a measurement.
{"formula": "V2O(BO3)", "space_group": "P2_1/c", "property": "orbital make-up of the electronic states", "method": {"name": "r²SCAN+U (U = 1 eV on V), with Löwdin's projections of the states", "program": "our DFT code", "known_error": "In our tests on eleven compounds of Cr to Ni, VASP's U, which acts on other orbitals than our DFT code's, gave the d states 1 to 9 points more of the valence edge, in one made the lowest empty state another band's, and moved the d states' centre up by up to 0.4 eV and the anion's p down by up to 0.6 in the five where those were compared, while another choice of orbitals often changes a share by 10 to 60% of itself."}, "notes": ["Our DFT code projects the states on free atoms' orbitals, made orthogonal by Löwdin's method, and our own script averages over energy, so counts and shares are approximate.", "A shell's centre is the mean energy of the middle 80% of its filled states, over all its element's atoms, and its marks are the means around their 10% and 90% points. Its count includes its share of the bonds, so a formally empty shell has one too.", "What a shell has below the lowest energy that is counted, as in the 2s bands of N, O and F, is left out, so its count can be short.", "Energies are from the Fermi level, and states are counted down to −12 eV. A shell may have gaps between its marks, so its centre is a mean and needn't be a level. Weight in a distant band can pull a mark far out, and the centre too.", "The U lowers the filled states of the shell that it acts on and raises the empty ones, so these figures depend on its size.", "Densities of states are of both spins, and are converged to about 5%, except beside narrow peaks and in dips. Those at the Fermi level are averaged over about 0.1 eV, so beside a steep edge they take in its tail.", "The rest of the states lies in shells that aren't named, such as most elements' outer s, or in no orbital, as between the atoms. Most metals' empty p shells aren't projected on, so their neighbours' counts and shares take in part of that weight.", "The remaining notes are on the crystal's structure and ground state.", "r²SCAN+U can choose the wrong magnetic order, or give one to a crystal that really has none.", "With a U, an order of the d orbitals can distort a crystal far more than it really does."], "caution": "The crystal's structure or ground state is in some doubt; see the notes after the results.", "structure": {"cell": {"a": 3.115, "b": 9.201, "c": 10.014, "beta": 107.44}, "sites": [["V", "4e", 0.0449, 0.113, 0.3051], ["V", "4e", 0.3272, 0.6172, 0.5618], ["B", "4e", 0.3734, 0.1606, 0.624], ["O", "4e", 0.1309, 0.5121, 0.3781], ["O", "4e", 0.2275, 0.2344, 0.4977], ["O", "4e", 0.3985, 0.0143, 0.628], ["O", "4e", 0.4949, 0.2391, 0.7489]], "relaxed_in": "r²SCAN+U (U = 1 eV on V)", "starting_structure": "a calculated one from the Open Quantum Materials Database"}, "values": {"filled_shells": {"V 3d": {"electrons_per_atom": 3.3, "centre_eV": -2.19, "lower_mark_eV": -6.7, "upper_mark_eV": -0.5}, "B 2p": {"electrons_per_atom": 1.0, "centre_eV": -7.84, "lower_mark_eV": -8.8, "upper_mark_eV": -6.0}, "O 2p": {"electrons_per_atom": 5.0, "centre_eV": -5.94, "lower_mark_eV": -8.8, "upper_mark_eV": -3.8}}, "states_at_the_fermi_level_per_eV_per_atom": 0.36, "mean_states_per_eV_per_atom_in_ranges_from_the_fermi_level": {"−1.5 to 0 eV": 0.48, "−0.3 to 0 eV": 0.24, "0 to 0.3 eV": 0.24, "0 to 1.5 eV": 0.096}, "shares_at_the_fermi_level_percent": {"V 3d": 87, "O 2p": 11, "B 2p": 1, "the rest": 1}, "states_at_the_fermi_level_per_eV_per_atom_of_its_element": {"V 3d": 1.08, "B 2p": 0.019, "O 2p": 0.07}}, "ground_state": {"method": "r²SCAN+U", "program": "our DFT code", "energy_above_hull_meV_per_atom": 7, "magnetic_order": "antiferromagnetic"}, "notes_on_the_results": {"notes": ["Within 1.5 eV of the Fermi level the density of states, per eV and atom and averaged over about 0.1 eV, is highest (1.18) at −1.00 eV. It stays above half of that from −1.13 to −0.58 eV. Within 1.5 eV of the Fermi level it is lowest (0.000) at +1.40 eV.", "The remaining notes are on the crystal's structure and ground state.", "The crystal's relaxation began in space group Pnma with 28 atoms in the primitive cell, and didn't keep that symmetry.", "The electrons with a U may settle in several states, and this is the lowest that a search found in this cell.", "The ground state's Fermi level lies about 0.1 eV above a gap of about 0.3 eV, with 4 electrons between them for every 56 atoms, and about 0.6 eV below a gap of about 1.6 eV, with 8 holes between them for every 56 atoms.", "The crystal comes out as a metal with its U, which suits insulators: a U favours moments, and an order of charges or orbitals that would open a gap can be missed."]}, "run_times": {"this_property": ["Our DFT code, r²SCAN+U single point with density of states (56 atoms, 96 k-points, 539-point k-mesh for the density of states, spin-polarised): 8.2 min on 16 vCPUs (AMD EPYC)."]}}